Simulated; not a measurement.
{"material": "amorphous La₀.₇Lu₀.₃O₁.₀₉N₀.₂₇ on 4H-SiC", "family": "amorphous insulators on GaN and silicon carbide", "design": {"channel": "4H-SiC", "host": "La", "guest": "Lu", "share": 0.3, "nitrogen": 0.2}, "what": "one periodic stack of amorphous La₀.₇Lu₀.₃O₁.₀₉N₀.₂₇ and 4H-SiC(0001), with two interfaces", "formula": "La25Lu11C120H24N12O48Si120", "method": "Quenched from the melt with the learned potential PET-MAD, and partly relaxed in r²SCAN with the channel's inner planes held. The barriers use this stack's line-up, HSE06 edges for the channel, and dielectric-dependent PBE0 edges for the vibrating glass. The channel is two mirrored halves, whose backs are capped with hydrogen and face each other across a gap.", "check_against_measurements": {"summary": "Barriers for holes were compared with 18 photoemission values from three groups, mostly of simple oxides on GaN. A change of insulator within one group's values was 0.63 eV off, against 1.03 eV for predicting no change, but among the metal oxides alone it was hardly better than predicting no change. Barriers for electrons failed the same check (1.6 eV off, no better than no change), and oxynitrides, the interface's own dipole and the other properties are unchecked.", "properties": {"barrier for holes": {"bar": "missed, with an error in a change of 0.63 eV, where 0.5 was allowed and predicting no change gives 1.03", "least_change_taken_as_resolved": "0.65 eV"}}, "failed": {"barrier for electrons": "an error in a change of 1.63 eV, against a bar of 0.50 and 1.60 for predicting no change"}}, "known_limit": "Against 12 measured cases on GaN and SiC, ten of this method's conduction edges were within about 0.8 eV, as often high as low. MgO's was about 3 eV too low, and that of an oxide of Al and Ti 1.5 eV too high. So a change in the barrier for electrons between insulators was no better than predicting none.", "caveats": ["By our own rule, a cell is partly crystallised if its cations' strongest Bragg peak is over half a perfect crystal's. Glassy ones have 0.15 to 0.4 of it, and some lie between.", "The hybrid's gaps of these glasses can miss those of real films by about 2 eV either way. Silica's is 9.9 eV against a measured 8.9 (Afanas'ev and Stesmans, 2000), and MgO's barriers on GaN are 2.3 eV for holes and 0.1 for electrons, against a measured 1.2 and 2.8 (Supardan and colleagues, 2019)."], "caution": "Some of these results are doubtful; see the notes after them.", "quench_ps": 13.8, "partly_crystallised": false, "strongest_bragg_peak_of_the_cations": 0.327, "barriers_ev": {"electrons": -0.558, "holes": 0.917}, "r2scan_gap_at_one_k_point_ev": 0.516, "largest_force_left_ev_angstrom": 0.272, "structure_from_learned_potential": {"lattice_angstrom": [[9.228, 5.328, 0.0], [-9.228, 5.328, 0.0], [0.0, 0.0, 46.001]], "sites_fractional": [["Si", 0.9972, 0.4911, 0.5941], ["Si", 0.1692, 0.8428, 0.5951], ["Si", 0.9949, 0.9959, 0.5961], ["Si", 0.165, 0.3288, 0.5977], ["Si", 0.3295, 0.6649, 0.599], ["Si", 0.3426, 0.1692, 0.5966], ["Si", 0.5077, 0.5006, 0.5982], ["Si", 0.6626, 0.8258, 0.5955], ["Si", 0.4972, 0.9949, 0.5893], ["Si", 0.6685, 0.3352, 0.5952], ["Si", 0.8387, 0.6674, 0.5964], ["Si", 0.8271, 0.1576, 0.5989], ["C", 0.1649, 0.6664, 0.5832], ["C", 0.336, 0.0032, 0.58], ["C", 0.1687, 0.1634, 0.5839], ["C", 0.3341, 0.4988, 0.5845], ["C", 0.4962, 0.8268, 0.5818], ["C", 0.5029, 0.3342, 0.5817], ["C", 0.6703, 0.6651, 0.582], ["C", 0.8292, 0.9963, 0.5823], ["C", 0.6665, 0.1657, 0.5824], ["C", 0.834, 0.4988, 0.5815], ["C", 0.999, 0.8339, 0.5814], ["C", 0.997, 0.3238, 0.5824], ["Si", 0.1665, 0.6664, 0.5417], ["Si", 0.3334, 0.0009, 0.5398], ["Si", 0.1672, 0.1664, 0.5419], ["Si", 0.3332, 0.4998, 0.5425], ["Si", 0.4987, 0.8313, 0.5406], ["Si", 0.5003, 0.3339, 0.5412], ["Si", 0.6676, 0.6663, 0.5414], ["Si", 0.833, 0.9997, 0.5414], ["Si", 0.6672, 0.167, 0.5408], ["Si", 0.8331, 0.5002, 0.5409], ["Si", 0.9991, 0.8332, 0.541], ["Si", 0.9995, 0.3309, 0.5414], ["C", 0.1667, 0.5, 0.5274], ["C", 0.3333, 0.8333, 0.5274], ["C", 0.1667, 1.0, 0.5274], ["C", 0.3333, 0.3333, 0.5274], ["C", 0.5, 0.6667, 0.5274], ["C", 0.5, 0.1667, 0.5274], ["C", 0.6667, 0.5, 0.5274], ["C", 0.8333, 0.8333, 0.5274], ["C", 0.6667, 1.0, 0.5274], ["C", 0.8333, 0.3333, 0.5274], ["C", 0.0, 0.6667, 0.5274], ["C", 0.0, 0.1667, 0.5274], ["Si", 0.1667, 0.5, 0.4863], ["Si", 0.3333, 0.8333, 0.4863], ["Si", 0.1667, 1.0, 0.4863], ["Si", 0.3333, 0.3333, 0.4863], ["Si", 0.5, 0.6667, 0.4863], ["Si", 0.5, 0.1667, 0.4863], ["Si", 0.6667, 0.5, 0.4863], ["Si", 0.8333, 0.8333, 0.4863], ["Si", 0.6667, 1.0, 0.4863], ["Si", 0.8333, 0.3333, 0.4863], ["Si", 0.0, 0.6667, 0.4863], ["Si", 0.0, 0.1667, 0.4863], ["C", 0.1667, 0.6667, 0.4726], ["C", 0.3333, 0.0, 0.4726], ["C", 0.1667, 0.1667, 0.4726], ["C", 0.3333, 0.5, 0.4726], ["C", 0.5, 0.8333, 0.4726], ["C", 0.5, 0.3333, 0.4726], ["C", 0.6667, 0.6667, 0.4726], ["C", 0.8333, 0.0, 0.4726], ["C", 0.6667, 0.1667, 0.4726], ["C", 0.8333, 0.5, 0.4726], ["C", 0.0, 0.8333, 0.4726], ["C", 0.0, 0.3333, 0.4726], ["Si", 0.1667, 0.6667, 0.4315], ["Si", 0.3333, 0.0, 0.4315], ["Si", 0.1667, 0.1667, 0.4315], ["Si", 0.3333, 0.5, 0.4315], ["Si", 0.5, 0.8333, 0.4315], ["Si", 0.5, 0.3333, 0.4315], ["Si", 0.6667, 0.6667, 0.4315], ["Si", 0.8333, 0.0, 0.4315], ["Si", 0.6667, 0.1667, 0.4315], ["Si", 0.8333, 0.5, 0.4315], ["Si", 0.0, 0.8333, 0.4315], ["Si", 0.0, 0.3333, 0.4315], ["C", 1.0, 0.5, 0.418], ["C", 0.1667, 0.8333, 0.418], ["C", 0.0, 0.0, 0.418], ["C", 0.1667, 0.3333, 0.418], ["C", 0.3333, 0.6667, 0.418], ["C", 0.3333, 0.1667, 0.418], ["C", 0.5, 0.5, 0.418], ["C", 0.6667, 0.8333, 0.418], ["C", 0.5, 1.0, 0.418], ["C", 0.6667, 0.3333, 0.418], ["C", 0.8333, 0.6667, 0.418], ["C", 0.8333, 0.1667, 0.418], ["Si", 1.0, 0.5, 0.3768], ["Si", 0.1667, 0.8333, 0.3768], ["Si", 0.0, 0.0, 0.3768], ["Si", 0.1667, 0.3333, 0.3768], ["Si", 0.3333, 0.6667, 0.3768], ["Si", 0.3333, 0.1667, 0.3768], ["Si", 0.5, 0.5, 0.3768], ["Si", 0.6667, 0.8333, 0.3768], ["Si", 0.5, 1.0, 0.3768], ["Si", 0.6667, 0.3333, 0.3768], ["Si", 0.8333, 0.6667, 0.3768], ["Si", 0.8333, 0.1667, 0.3768], ["C", 0.1667, 0.6667, 0.3631], ["C", 0.3333, 0.0, 0.3631], ["C", 0.1667, 0.1667, 0.3631], ["C", 0.3333, 0.5, 0.3631], ["C", 0.5, 0.8333, 0.3631], ["C", 0.5, 0.3333, 0.3631], ["C", 0.6667, 0.6667, 0.3631], ["C", 0.8333, 0.0, 0.3631], ["C", 0.6667, 0.1667, 0.3631], ["C", 0.8333, 0.5, 0.3631], ["C", 0.0, 0.8333, 0.3631], ["C", 0.0, 0.3333, 0.3631], ["H", 0.1667, 0.6667, 0.3398], ["H", 0.3333, 0.0, 0.3398], ["H", 0.1667, 0.1667, 0.3398], ["H", 0.3333, 0.5, 0.3398], ["H", 0.5, 0.8333, 0.3398], ["H", 0.5, 0.3333, 0.3398], ["H", 0.6667, 0.6667, 0.3398], ["H", 0.8333, 0.0, 0.3398], ["H", 0.6667, 0.1667, 0.3398], ["H", 0.8333, 0.5, 0.3398], ["H", 0.0, 0.8333, 0.3398], ["H", 0.0, 0.3333, 0.3398], ["Si", 0.9937, 0.4943, 0.0061], ["Si", 0.1528, 0.8239, 0.0002], ["Si", 0.9917, 0.993, 0.0008], ["Si", 0.1687, 0.3441, 0.9992], ["Si", 0.3237, 0.6718, 0.9977], ["Si", 0.3254, 0.1639, 0.9978], ["Si", 0.5067, 0.5175, 0.9961], ["Si", 0.667, 0.8414, 1.0], ["Si", 0.5044, 0.0025, 0.9989], ["Si", 0.6687, 0.3373, 0.9975], ["Si", 0.8492, 0.6654, 0.0021], ["Si", 0.8386, 0.1707, 0.9996], ["C", 0.1619, 0.6662, 0.0152], ["C", 0.3297, 0.9966, 0.0107], ["C", 0.1619, 0.1679, 0.0115], ["C", 0.3365, 0.5087, 0.0119], ["C", 0.4971, 0.8337, 0.0129], ["C", 0.4965, 0.3367, 0.0098], ["C", 0.677, 0.6742, 0.0116], ["C", 0.8319, 0.0028, 0.0141], ["C", 0.6687, 0.1697, 0.0125], ["C", 0.827, 0.4948, 0.0162], ["C", 0.0011, 0.8362, 0.0161], ["C", 0.0013, 0.3307, 0.0154], ["Si", 0.1662, 0.6666, 0.0556], ["Si", 0.3326, 0.9993, 0.0539], ["Si", 0.1661, 0.1674, 0.054], ["Si", 0.3343, 0.5018, 0.0538], ["Si", 0.4993, 0.8331, 0.0543], ["Si", 0.4992, 0.3343, 0.0531], ["Si", 0.6684, 0.6677, 0.0541], ["Si", 0.8329, 0.0005, 0.055], ["Si", 0.6671, 0.1674, 0.0541], ["Si", 0.8319, 0.4988, 0.056], ["Si", 0.0002, 0.8338, 0.056], ["Si", 0.0002, 0.3328, 0.0557], ["C", 0.1667, 0.5, 0.0683], ["C", 0.3333, 0.8333, 0.0683], ["C", 0.1667, 1.0, 0.0683], ["C", 0.3333, 0.3333, 0.0683], ["C", 0.5, 0.6667, 0.0683], ["C", 0.5, 0.1667, 0.0683], ["C", 0.6667, 0.5, 0.0683], ["C", 0.8333, 0.8333, 0.0683], ["C", 0.6667, 1.0, 0.0683], ["C", 0.8333, 0.3333, 0.0683], ["C", 0.0, 0.6667, 0.0683], ["C", 0.0, 0.1667, 0.0683], ["Si", 0.1667, 0.5, 0.1095], ["Si", 0.3333, 0.8333, 0.1095], ["Si", 0.1667, 1.0, 0.1095], ["Si", 0.3333, 0.3333, 0.1095], ["Si", 0.5, 0.6667, 0.1095], ["Si", 0.5, 0.1667, 0.1095], ["Si", 0.6667, 0.5, 0.1095], ["Si", 0.8333, 0.8333, 0.1095], ["Si", 0.6667, 1.0, 0.1095], ["Si", 0.8333, 0.3333, 0.1095], ["Si", 0.0, 0.6667, 0.1095], ["Si", 0.0, 0.1667, 0.1095], ["C", 0.1667, 0.6667, 0.1232], ["C", 0.3333, 0.0, 0.1232], ["C", 0.1667, 0.1667, 0.1232], ["C", 0.3333, 0.5, 0.1232], ["C", 0.5, 0.8333, 0.1232], ["C", 0.5, 0.3333, 0.1232], ["C", 0.6667, 0.6667, 0.1232], ["C", 0.8333, 0.0, 0.1232], ["C", 0.6667, 0.1667, 0.1232], ["C", 0.8333, 0.5, 0.1232], ["C", 0.0, 0.8333, 0.1232], ["C", 0.0, 0.3333, 0.1232], ["Si", 0.1667, 0.6667, 0.1642], ["Si", 0.3333, 0.0, 0.1642], ["Si", 0.1667, 0.1667, 0.1642], ["Si", 0.3333, 0.5, 0.1642], ["Si", 0.5, 0.8333, 0.1642], ["Si", 0.5, 0.3333, 0.1642], ["Si", 0.6667, 0.6667, 0.1642], ["Si", 0.8333, 0.0, 0.1642], ["Si", 0.6667, 0.1667, 0.1642], ["Si", 0.8333, 0.5, 0.1642], ["Si", 0.0, 0.8333, 0.1642], ["Si", 0.0, 0.3333, 0.1642], ["C", 1.0, 0.5, 0.1778], ["C", 0.1667, 0.8333, 0.1778], ["C", 0.0, 0.0, 0.1778], ["C", 0.1667, 0.3333, 0.1778], ["C", 0.3333, 0.6667, 0.1778], ["C", 0.3333, 0.1667, 0.1778], ["C", 0.5, 0.5, 0.1778], ["C", 0.6667, 0.8333, 0.1778], ["C", 0.5, 1.0, 0.1778], ["C", 0.6667, 0.3333, 0.1778], ["C", 0.8333, 0.6667, 0.1778], ["C", 0.8333, 0.1667, 0.1778], ["Si", 1.0, 0.5, 0.2189], ["Si", 0.1667, 0.8333, 0.2189], ["Si", 0.0, 0.0, 0.2189], ["Si", 0.1667, 0.3333, 0.2189], ["Si", 0.3333, 0.6667, 0.2189], ["Si", 0.3333, 0.1667, 0.2189], ["Si", 0.5, 0.5, 0.2189], ["Si", 0.6667, 0.8333, 0.2189], ["Si", 0.5, 1.0, 0.2189], ["Si", 0.6667, 0.3333, 0.2189], ["Si", 0.8333, 0.6667, 0.2189], ["Si", 0.8333, 0.1667, 0.2189], ["C", 0.1667, 0.6667, 0.2326], ["C", 0.3333, 0.0, 0.2326], ["C", 0.1667, 0.1667, 0.2326], ["C", 0.3333, 0.5, 0.2326], ["C", 0.5, 0.8333, 0.2326], ["C", 0.5, 0.3333, 0.2326], ["C", 0.6667, 0.6667, 0.2326], ["C", 0.8333, 0.0, 0.2326], ["C", 0.6667, 0.1667, 0.2326], ["C", 0.8333, 0.5, 0.2326], ["C", 0.0, 0.8333, 0.2326], ["C", 0.0, 0.3333, 0.2326], ["H", 0.1667, 0.6667, 0.2559], ["H", 0.3333, 0.0, 0.2559], ["H", 0.1667, 0.1667, 0.2559], ["H", 0.3333, 0.5, 0.2559], ["H", 0.5, 0.8333, 0.2559], ["H", 0.5, 0.3333, 0.2559], ["H", 0.6667, 0.6667, 0.2559], ["H", 0.8333, 0.0, 0.2559], ["H", 0.6667, 0.1667, 0.2559], ["H", 0.8333, 0.5, 0.2559], ["H", 0.0, 0.8333, 0.2559], ["H", 0.0, 0.3333, 0.2559], ["N", 0.2164, 0.256, 0.7023], ["O", 0.7767, 0.8772, 0.8453], ["La", 0.677, 0.6987, 0.7317], ["O", 0.8607, 0.1815, 0.9638], ["O", 0.4517, 0.7391, 0.8921], ["La", 0.564, 0.1065, 0.6532], ["N", 0.2964, 0.6864, 0.9608], ["N", 0.4545, 0.7257, 0.8192], ["O", 0.8914, 0.6632, 0.8526], ["La", 0.8756, 0.6387, 0.7995], ["Lu", 0.7856, 0.4617, 0.8774], ["O", 0.1416, 0.0685, 0.8473], ["Lu", 0.7883, 0.9438, 0.6592], ["N", 0.1856, 0.8835, 0.6303], ["N", 0.9225, 0.6739, 0.9655], ["N", 0.5319, 0.5001, 0.6342], ["La", 0.1064, 0.8071, 0.7354], ["O", 0.9502, 0.0301, 0.7843], ["La", 0.2031, 0.467, 0.7336], ["O", 0.1558, 0.3193, 0.6336], ["N", 0.5319, 0.5619, 0.9586], ["O", 0.9756, 0.9906, 0.6318], ["N", 0.0827, 0.7755, 0.9633], ["O", 0.8769, 0.8922, 0.6992], ["Lu", 0.7029, 0.5013, 0.6596], ["O", 0.6194, 0.4809, 0.7049], ["O", 0.8646, 0.6495, 0.7469], ["O", 0.6299, 0.8866, 0.7547], ["La", 0.0674, 0.1617, 0.936], ["O", 0.4434, 0.6072, 0.7131], ["O", 0.3702, 0.1766, 0.6319], ["O", 0.5951, 0.4535, 0.8889], ["Lu", 0.6711, 0.0746, 0.7283], ["O", 0.8571, 0.3451, 0.9053], ["La", 0.0337, 0.5336, 0.9464], ["O", 0.5229, 0.093, 0.7577], ["O", 0.9888, 0.4698, 0.6291], ["O", 0.375, 0.398, 0.8421], ["La", 0.3977, 0.8483, 0.7811], ["La", 0.5811, 0.6512, 0.866], ["N", 0.902, 0.2481, 0.7301], ["Lu", 0.948, 0.8889, 0.8695], ["La", 0.4138, 0.2409, 0.7287], ["O", 0.1993, 0.0502, 0.7477], ["La", 0.3042, 0.9385, 0.9367], ["O", 0.0004, 0.2954, 0.8423], ["O", 0.1817, 0.5394, 0.6851], ["N", 0.2612, 0.7133, 0.7416], ["O", 0.9651, 0.9614, 0.9653], ["La", 0.093, 0.6788, 0.6557], ["O", 0.8585, 0.6655, 0.6319], ["La", 0.7921, 0.4193, 0.7283], ["O", 0.6761, 0.3308, 0.6311], ["Lu", 0.4219, 0.4952, 0.8008], ["O", 0.238, 0.8918, 0.6914], ["Lu", 0.7133, 0.8822, 0.8004], ["Lu", 0.7855, 0.7531, 0.9469], ["O", 0.664, 0.6567, 0.7887], ["O", 0.2544, 0.9105, 0.8866], ["O", 0.2114, 0.3856, 0.7805], ["O", 0.788, 0.7736, 0.9026], ["La", 0.9753, 0.3233, 0.6676], ["O", 0.8318, 0.4079, 0.7849], ["O", 0.6283, 0.9615, 0.6871], ["La", 0.3192, 0.7879, 0.8555], ["O", 0.6696, 0.8568, 0.9638], ["O", 0.9644, 0.0997, 0.8885], ["O", 0.1185, 0.8167, 0.7896], ["O", 0.7293, 0.0923, 0.8116], ["O", 0.5176, 0.0086, 0.9629], ["La", 0.0076, 0.0862, 0.7308], ["O", 0.1605, 0.3631, 0.9637], ["La", 0.4866, 0.352, 0.9347], ["Lu", 0.4775, 0.7162, 0.9389], ["O", 0.6726, 0.2806, 0.851], ["O", 0.5956, 0.2008, 0.7003], ["O", 0.8883, 0.4969, 0.6845], ["O", 0.5108, 0.1422, 0.9107], ["La", 0.1876, 0.0576, 0.7982], ["O", 0.3243, 0.6712, 0.6344], ["O", 0.6426, 0.8101, 0.6303], ["N", 0.7992, 0.138, 0.6361], ["La", 0.3855, 0.7779, 0.6967], ["N", 0.689, 0.3547, 0.9607], ["O", 0.3895, 0.0084, 0.8263], ["La", 0.4073, 0.1671, 0.8692], ["Lu", 0.6976, 0.1929, 0.9379], ["La", 0.3582, 0.4678, 0.6653], ["O", 0.453, 0.3197, 0.7792], ["La", 0.5965, 0.2256, 0.8013], ["O", 0.2689, 0.2474, 0.9018], ["Lu", 0.1623, 0.262, 0.863], ["La", 0.1736, 0.0472, 0.6616], ["O", 0.3014, 0.1452, 0.9617], ["La", 0.7891, 0.1314, 0.8628], ["La", 0.9588, 0.2724, 0.7924]]}, "structure_after_r2scan": {"lattice_angstrom": [[9.228, 5.328, 0.0], [-9.228, 5.328, 0.0], [0.0, 0.0, 46.001]], "sites_fractional": [["Si", 0.9992, 0.495, 0.5946], ["Si", 0.1694, 0.8436, 0.5953], ["Si", 0.9958, 0.9965, 0.596], ["Si", 0.1657, 0.3304, 0.598], ["Si", 0.3282, 0.6664, 0.5982], ["Si", 0.3455, 0.1712, 0.5959], ["Si", 0.5064, 0.5004, 0.5981], ["Si", 0.6632, 0.8269, 0.5957], ["Si", 0.4986, 0.9967, 0.5855], ["Si", 0.6692, 0.3371, 0.595], ["Si", 0.8381, 0.6681, 0.5964], ["Si", 0.8294, 0.1603, 0.599], ["C", 0.1653, 0.6685, 0.5828], ["C", 0.3365, 0.0034, 0.58], ["C", 0.1698, 0.1648, 0.5842], ["C", 0.3338, 0.5001, 0.5845], ["C", 0.4971, 0.8284, 0.5819], ["C", 0.5041, 0.336, 0.5814], ["C", 0.6696, 0.666, 0.5823], ["C", 0.8299, 0.9975, 0.5826], ["C", 0.6674, 0.1666, 0.5825], ["C", 0.835, 0.5001, 0.5817], ["C", 0.9992, 0.8343, 0.5815], ["C", 0.9979, 0.3267, 0.5829], ["Si", 0.166, 0.6664, 0.5416], ["Si", 0.3329, 0.0006, 0.5394], ["Si", 0.1675, 0.1668, 0.542], ["Si", 0.3329, 0.4997, 0.5425], ["Si", 0.499, 0.831, 0.5401], ["Si", 0.5007, 0.3347, 0.541], ["Si", 0.6678, 0.6664, 0.5415], ["Si", 0.8333, 0.9997, 0.5415], ["Si", 0.6677, 0.1676, 0.5402], ["Si", 0.8333, 0.5008, 0.541], ["Si", 0.9989, 0.8328, 0.5411], ["Si", 0.9999, 0.3313, 0.5417], ["C", 0.1667, 0.5, 0.5274], ["C", 0.3333, 0.8333, 0.5274], ["C", 0.1667, 1.0, 0.5274], ["C", 0.3333, 0.3333, 0.5274], ["C", 0.5, 0.6667, 0.5274], ["C", 0.5, 0.1667, 0.5274], ["C", 0.6667, 0.5, 0.5274], ["C", 0.8333, 0.8333, 0.5274], ["C", 0.6667, 1.0, 0.5274], ["C", 0.8333, 0.3333, 0.5274], ["C", 0.0, 0.6667, 0.5274], ["C", 0.0, 0.1667, 0.5274], ["Si", 0.1667, 0.5, 0.4863], ["Si", 0.3333, 0.8333, 0.4863], ["Si", 0.1667, 1.0, 0.4863], ["Si", 0.3333, 0.3333, 0.4863], ["Si", 0.5, 0.6667, 0.4863], ["Si", 0.5, 0.1667, 0.4863], ["Si", 0.6667, 0.5, 0.4863], ["Si", 0.8333, 0.8333, 0.4863], ["Si", 0.6667, 1.0, 0.4863], ["Si", 0.8333, 0.3333, 0.4863], ["Si", 0.0, 0.6667, 0.4863], ["Si", 0.0, 0.1667, 0.4863], ["C", 0.1667, 0.6667, 0.4726], ["C", 0.3333, 0.0, 0.4726], ["C", 0.1667, 0.1667, 0.4726], ["C", 0.3333, 0.5, 0.4726], ["C", 0.5, 0.8333, 0.4726], ["C", 0.5, 0.3333, 0.4726], ["C", 0.6667, 0.6667, 0.4726], ["C", 0.8333, 0.0, 0.4726], ["C", 0.6667, 0.1667, 0.4726], ["C", 0.8333, 0.5, 0.4726], ["C", 0.0, 0.8333, 0.4726], ["C", 0.0, 0.3333, 0.4726], ["Si", 0.1667, 0.6667, 0.4315], ["Si", 0.3333, 0.0, 0.4315], ["Si", 0.1667, 0.1667, 0.4315], ["Si", 0.3333, 0.5, 0.4315], ["Si", 0.5, 0.8333, 0.4315], ["Si", 0.5, 0.3333, 0.4315], ["Si", 0.6667, 0.6667, 0.4315], ["Si", 0.8333, 0.0, 0.4315], ["Si", 0.6667, 0.1667, 0.4315], ["Si", 0.8333, 0.5, 0.4315], ["Si", 0.0, 0.8333, 0.4315], ["Si", 0.0, 0.3333, 0.4315], ["C", 1.0, 0.5, 0.418], ["C", 0.1667, 0.8333, 0.418], ["C", 0.0, 0.0, 0.418], ["C", 0.1667, 0.3333, 0.418], ["C", 0.3333, 0.6667, 0.418], ["C", 0.3333, 0.1667, 0.418], ["C", 0.5, 0.5, 0.418], ["C", 0.6667, 0.8333, 0.418], ["C", 0.5, 1.0, 0.418], ["C", 0.6667, 0.3333, 0.418], ["C", 0.8333, 0.6667, 0.418], ["C", 0.8333, 0.1667, 0.418], ["Si", 1.0, 0.5, 0.3768], ["Si", 0.1667, 0.8333, 0.3768], ["Si", 0.0, 0.0, 0.3768], ["Si", 0.1667, 0.3333, 0.3768], ["Si", 0.3333, 0.6667, 0.3768], ["Si", 0.3333, 0.1667, 0.3768], ["Si", 0.5, 0.5, 0.3768], ["Si", 0.6667, 0.8333, 0.3768], ["Si", 0.5, 1.0, 0.3768], ["Si", 0.6667, 0.3333, 0.3768], ["Si", 0.8333, 0.6667, 0.3768], ["Si", 0.8333, 0.1667, 0.3768], ["C", 0.1667, 0.6667, 0.3631], ["C", 0.3333, 0.0, 0.3631], ["C", 0.1667, 0.1667, 0.3631], ["C", 0.3333, 0.5, 0.3631], ["C", 0.5, 0.8333, 0.3631], ["C", 0.5, 0.3333, 0.3631], ["C", 0.6667, 0.6667, 0.3631], ["C", 0.8333, 0.0, 0.3631], ["C", 0.6667, 0.1667, 0.3631], ["C", 0.8333, 0.5, 0.3631], ["C", 0.0, 0.8333, 0.3631], ["C", 0.0, 0.3333, 0.3631], ["H", 0.1667, 0.6667, 0.3398], ["H", 0.3333, 0.0, 0.3398], ["H", 0.1667, 0.1667, 0.3398], ["H", 0.3333, 0.5, 0.3398], ["H", 0.5, 0.8333, 0.3398], ["H", 0.5, 0.3333, 0.3398], ["H", 0.6667, 0.6667, 0.3398], ["H", 0.8333, 0.0, 0.3398], ["H", 0.6667, 0.1667, 0.3398], ["H", 0.8333, 0.5, 0.3398], ["H", 0.0, 0.8333, 0.3398], ["H", 0.0, 0.3333, 0.3398], ["Si", 0.9964, 0.4951, 0.0047], ["Si", 0.1545, 0.8246, 0.0007], ["Si", 0.991, 0.9914, 0.001], ["Si", 0.17, 0.341, 0.9993], ["Si", 0.3231, 0.6704, 0.9978], ["Si", 0.3257, 0.1616, 0.9979], ["Si", 0.5061, 0.5134, 0.9966], ["Si", 0.6649, 0.8389, 0.9999], ["Si", 0.5044, 0.0024, 0.9996], ["Si", 0.6708, 0.3378, 0.9976], ["Si", 0.8496, 0.6657, 0.0022], ["Si", 0.8393, 0.169, 0.9997], ["C", 0.1633, 0.6667, 0.0155], ["C", 0.3308, 0.9968, 0.0114], ["C", 0.1622, 0.1656, 0.0118], ["C", 0.3364, 0.5069, 0.0122], ["C", 0.4965, 0.8328, 0.0131], ["C", 0.4972, 0.3346, 0.0101], ["C", 0.6759, 0.6725, 0.0119], ["C", 0.8309, 0.0007, 0.0141], ["C", 0.6699, 0.1695, 0.0127], ["C", 0.829, 0.4953, 0.016], ["C", 0.0011, 0.8356, 0.0164], ["C", 0.0024, 0.3307, 0.015], ["Si", 0.1666, 0.6668, 0.0556], ["Si", 0.3325, 0.9989, 0.0539], ["Si", 0.1658, 0.1667, 0.054], ["Si", 0.3341, 0.5015, 0.0537], ["Si", 0.4991, 0.8328, 0.0543], ["Si", 0.4991, 0.3337, 0.0531], ["Si", 0.6687, 0.6677, 0.054], ["Si", 0.8326, 0.0002, 0.0549], ["Si", 0.6675, 0.1673, 0.0541], ["Si", 0.832, 0.4987, 0.0558], ["Si", 0.0002, 0.8337, 0.056], ["Si", 0.0003, 0.3327, 0.0553], ["C", 0.1667, 0.5, 0.0683], ["C", 0.3333, 0.8333, 0.0683], ["C", 0.1667, 1.0, 0.0683], ["C", 0.3333, 0.3333, 0.0683], ["C", 0.5, 0.6667, 0.0683], ["C", 0.5, 0.1667, 0.0683], ["C", 0.6667, 0.5, 0.0683], ["C", 0.8333, 0.8333, 0.0683], ["C", 0.6667, 1.0, 0.0683], ["C", 0.8333, 0.3333, 0.0683], ["C", 0.0, 0.6667, 0.0683], ["C", 0.0, 0.1667, 0.0683], ["Si", 0.1667, 0.5, 0.1095], ["Si", 0.3333, 0.8333, 0.1095], ["Si", 0.1667, 1.0, 0.1095], ["Si", 0.3333, 0.3333, 0.1095], ["Si", 0.5, 0.6667, 0.1095], ["Si", 0.5, 0.1667, 0.1095], ["Si", 0.6667, 0.5, 0.1095], ["Si", 0.8333, 0.8333, 0.1095], ["Si", 0.6667, 1.0, 0.1095], ["Si", 0.8333, 0.3333, 0.1095], ["Si", 0.0, 0.6667, 0.1095], ["Si", 0.0, 0.1667, 0.1095], ["C", 0.1667, 0.6667, 0.1232], ["C", 0.3333, 0.0, 0.1232], ["C", 0.1667, 0.1667, 0.1232], ["C", 0.3333, 0.5, 0.1232], ["C", 0.5, 0.8333, 0.1232], ["C", 0.5, 0.3333, 0.1232], ["C", 0.6667, 0.6667, 0.1232], ["C", 0.8333, 0.0, 0.1232], ["C", 0.6667, 0.1667, 0.1232], ["C", 0.8333, 0.5, 0.1232], ["C", 0.0, 0.8333, 0.1232], ["C", 0.0, 0.3333, 0.1232], ["Si", 0.1667, 0.6667, 0.1642], ["Si", 0.3333, 0.0, 0.1642], ["Si", 0.1667, 0.1667, 0.1642], ["Si", 0.3333, 0.5, 0.1642], ["Si", 0.5, 0.8333, 0.1642], ["Si", 0.5, 0.3333, 0.1642], ["Si", 0.6667, 0.6667, 0.1642], ["Si", 0.8333, 0.0, 0.1642], ["Si", 0.6667, 0.1667, 0.1642], ["Si", 0.8333, 0.5, 0.1642], ["Si", 0.0, 0.8333, 0.1642], ["Si", 0.0, 0.3333, 0.1642], ["C", 1.0, 0.5, 0.1778], ["C", 0.1667, 0.8333, 0.1778], ["C", 0.0, 0.0, 0.1778], ["C", 0.1667, 0.3333, 0.1778], ["C", 0.3333, 0.6667, 0.1778], ["C", 0.3333, 0.1667, 0.1778], ["C", 0.5, 0.5, 0.1778], ["C", 0.6667, 0.8333, 0.1778], ["C", 0.5, 1.0, 0.1778], ["C", 0.6667, 0.3333, 0.1778], ["C", 0.8333, 0.6667, 0.1778], ["C", 0.8333, 0.1667, 0.1778], ["Si", 1.0, 0.5, 0.2189], ["Si", 0.1667, 0.8333, 0.2189], ["Si", 0.0, 0.0, 0.2189], ["Si", 0.1667, 0.3333, 0.2189], ["Si", 0.3333, 0.6667, 0.2189], ["Si", 0.3333, 0.1667, 0.2189], ["Si", 0.5, 0.5, 0.2189], ["Si", 0.6667, 0.8333, 0.2189], ["Si", 0.5, 1.0, 0.2189], ["Si", 0.6667, 0.3333, 0.2189], ["Si", 0.8333, 0.6667, 0.2189], ["Si", 0.8333, 0.1667, 0.2189], ["C", 0.1667, 0.6667, 0.2326], ["C", 0.3333, 0.0, 0.2326], ["C", 0.1667, 0.1667, 0.2326], ["C", 0.3333, 0.5, 0.2326], ["C", 0.5, 0.8333, 0.2326], ["C", 0.5, 0.3333, 0.2326], ["C", 0.6667, 0.6667, 0.2326], ["C", 0.8333, 0.0, 0.2326], ["C", 0.6667, 0.1667, 0.2326], ["C", 0.8333, 0.5, 0.2326], ["C", 0.0, 0.8333, 0.2326], ["C", 0.0, 0.3333, 0.2326], ["H", 0.1667, 0.6667, 0.2559], ["H", 0.3333, 0.0, 0.2559], ["H", 0.1667, 0.1667, 0.2559], ["H", 0.3333, 0.5, 0.2559], ["H", 0.5, 0.8333, 0.2559], ["H", 0.5, 0.3333, 0.2559], ["H", 0.6667, 0.6667, 0.2559], ["H", 0.8333, 0.0, 0.2559], ["H", 0.6667, 0.1667, 0.2559], ["H", 0.8333, 0.5, 0.2559], ["H", 0.0, 0.8333, 0.2559], ["H", 0.0, 0.3333, 0.2559], ["N", 0.2158, 0.2763, 0.7009], ["O", 0.7756, 0.9065, 0.8456], ["La", 0.6808, 0.727, 0.7278], ["O", 0.861, 0.1769, 0.9639], ["O", 0.4319, 0.6831, 0.8919], ["La", 0.5629, 0.108, 0.653], ["N", 0.2957, 0.6831, 0.9609], ["N", 0.4183, 0.7283, 0.8188], ["O", 0.87, 0.674, 0.8523], ["La", 0.8837, 0.6711, 0.7994], ["Lu", 0.7905, 0.4719, 0.8778], ["O", 0.1462, 0.08, 0.847], ["Lu", 0.791, 0.9518, 0.6583], ["N", 0.1885, 0.8899, 0.6303], ["N", 0.9269, 0.6804, 0.9655], ["N", 0.5254, 0.4968, 0.6344], ["La", 0.1064, 0.8346, 0.7357], ["O", 0.9471, 0.0495, 0.784], ["La", 0.2057, 0.489, 0.7337], ["O", 0.1578, 0.3219, 0.6339], ["N", 0.5307, 0.5531, 0.9596], ["O", 0.977, 0.9924, 0.6317], ["N", 0.0856, 0.7835, 0.9636], ["O", 0.8854, 0.9129, 0.6988], ["Lu", 0.6972, 0.4981, 0.659], ["O", 0.6216, 0.5011, 0.7042], ["O", 0.8604, 0.6756, 0.747], ["O", 0.6352, 0.9084, 0.7551], ["La", 0.0684, 0.1568, 0.9363], ["O", 0.4428, 0.6281, 0.7131], ["O", 0.3801, 0.1762, 0.6309], ["O", 0.6166, 0.4838, 0.8926], ["Lu", 0.6772, 0.0956, 0.7285], ["O", 0.8489, 0.3368, 0.9038], ["La", 0.024, 0.5384, 0.9449], ["O", 0.54, 0.1329, 0.7563], ["O", 0.9969, 0.4835, 0.6298], ["O", 0.3848, 0.4192, 0.8405], ["La", 0.3899, 0.8808, 0.7841], ["La", 0.6007, 0.6551, 0.8639], ["N", 0.9067, 0.2716, 0.7312], ["Lu", 0.9454, 0.9106, 0.8686], ["La", 0.419, 0.2651, 0.7261], ["O", 0.2078, 0.0792, 0.7472], ["La", 0.3054, 0.9282, 0.9368], ["O", 0.0233, 0.3288, 0.8431], ["O", 0.1798, 0.5621, 0.6863], ["N", 0.2581, 0.7368, 0.7432], ["O", 0.9608, 0.9585, 0.9656], ["La", 0.0881, 0.6924, 0.6568], ["O", 0.8543, 0.6662, 0.6321], ["La", 0.7944, 0.4429, 0.729], ["O", 0.6787, 0.3316, 0.6307], ["Lu", 0.422, 0.52, 0.7998], ["O", 0.2399, 0.9192, 0.6919], ["Lu", 0.7261, 0.9159, 0.7994], ["Lu", 0.7822, 0.751, 0.9463], ["O", 0.6645, 0.681, 0.7967], ["O", 0.2775, 0.8903, 0.8838], ["O", 0.2086, 0.3839, 0.7797], ["O", 0.8003, 0.8017, 0.9031], ["La", 0.9728, 0.3353, 0.6682], ["O", 0.8512, 0.4448, 0.7853], ["O", 0.6356, 0.9698, 0.6885], ["La", 0.2813, 0.7054, 0.8593], ["O", 0.6611, 0.8478, 0.9638], ["O", 0.9753, 0.1193, 0.8879], ["O", 0.1202, 0.8507, 0.789], ["O", 0.7341, 0.1198, 0.8111], ["O", 0.5161, 0.011, 0.9637], ["La", 0.0142, 0.1117, 0.7298], ["O", 0.1682, 0.3549, 0.9637], ["La", 0.4871, 0.3465, 0.9343], ["Lu", 0.47, 0.6956, 0.9391], ["O", 0.6683, 0.295, 0.8512], ["O", 0.6027, 0.2181, 0.6967], ["O", 0.8858, 0.5066, 0.6846], ["O", 0.5121, 0.138, 0.9109], ["La", 0.1998, 0.1024, 0.7968], ["O", 0.3237, 0.6759, 0.6336], ["O", 0.6399, 0.8129, 0.6307], ["N", 0.8022, 0.1436, 0.6363], ["La", 0.3843, 0.8039, 0.6993], ["N", 0.6955, 0.3562, 0.9608], ["O", 0.3932, 0.0677, 0.8175], ["La", 0.3981, 0.1332, 0.868], ["Lu", 0.6976, 0.1898, 0.9384], ["La", 0.359, 0.4982, 0.6633], ["O", 0.4734, 0.3648, 0.7747], ["La", 0.6058, 0.267, 0.8001], ["O", 0.276, 0.2377, 0.9009], ["Lu", 0.1782, 0.2766, 0.8638], ["La", 0.1826, 0.0705, 0.6597], ["O", 0.3031, 0.1415, 0.9619], ["La", 0.8025, 0.1583, 0.8629], ["La", 0.9631, 0.2979, 0.7924]]}, "definitions": "The barrier for holes is the channel's valence edge less the insulator's, and that for electrons is the insulator's conduction edge less the channel's. By our own rule, the glass's valence edge passes over one filled level for every 20 anions, which in oxides usually puts it 0.2 to 0.7 eV under the highest, and with nitrogen can put it further. Its conduction edge passes over up to as many empty levels that are spread over fewer than ten atoms.", "notes_on_the_results": {"caveats": ["Half or more of this design's stacks partly crystallised, so its mean barriers aren't those of a wholly amorphous insulator."]}, "run_times": ["r²SCAN and HSE06 on the channel's crystal (8 atoms): 8 s on 16 vCPUs (Intel Xeon).", "melt, quench and vibrations of the glass with PET-MAD, 6 runs (95 atoms): 1,279 to 1,989 s each on 4 vCPUs (AMD EPYC).", "r²SCAN relaxation of the glass in the DFT code, 6 runs (95 atoms): 435 to 1,860 s each on 16 vCPUs (Intel Xeon).", "levels of the glass in the DFT code, once with HSE06 and twice with dielectric-dependent PBE0, 6 runs (95 atoms): 845 to 1,136 s each on 16 vCPUs (Intel Xeon).", "melt and quench of the insulator on the channel with PET-MAD, 10 runs (264 atoms): 1,135 to 1,459 s each on 16 vCPUs (AMD EPYC).", "r²SCAN relaxation of the stack in the DFT code, 10 runs (360 atoms): 376 to 1,543 s each on 16 vCPUs (Intel Xeon)."]}